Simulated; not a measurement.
{"formula": "SiTe", "space_group": "Cm", "property": "refractive index and optical absorption", "method": {"name": "r²SCAN+rVV10 by independent particles, moved to HSE06's gap, without excitons, local fields, phonons or spin–orbit coupling", "program": "dft", "known_error": "In our tests on 54 crystals with direct gaps over 1.2 eV, it missed the refractive index measured below the gap by 3% on average, while Abbe numbers were about a quarter too high, and absorption near the edge was often only half the measured."}, "notes": ["Local fields would lower the index and the absorption most for light polarised perpendicular to its layers. In our tests on four layered semiconductors, that index less the one within the layers was 0.2 to 0.6 too high, so a large birefringence may be half the real one, and a small one many times too small or of the wrong sign. If p, d or f levels of Te form a band edge, spin–orbit coupling mixes them, which can brighten a weak or forbidden transition, though not one that parity forbids, and can shrink the spread between polarisations.", "Coordinates of k are in the reciprocal axes of the conventional cell.", "The remaining notes are on the crystal's structure and ground state.", "Without spin–orbit coupling, a narrow gap in r²SCAN+rVV10 of a compound of Sb, Te, Hg or Tl can be too wide as well as too narrow."], "caution": "Some of these results are doubtful; see the notes after them.", "structure": {"cell": {"a": 4.872, "b": 13.994, "c": 4.088, "beta": 118.09}, "sites": [["Si", "2a", 0, 0, 0], ["Si", "2a", 0.2804, 0, 0.6528], ["Te", "4b", 0.1362, 0.3577, 0.7643]], "relaxed_in": "r²SCAN+rVV10", "starting_structure": "a calculated one from the Alexandria database"}, "values": {"refractive_index_at_long_wavelengths": 3.22, "electronic_permittivity": 10.4, "refractive_index_at_589_nm": 2.87, "refractive_index_at_589_nm_by_polarisation": {"along c": 1.73, "along b": 3.32, "perpendicular to the bc plane": 3.56}, "birefringence_at_long_wavelengths": 0.28, "birefringence_at_589_nm": 1.831, "abbe_number": null, "onset_of_direct_absorption_at_1_per_μm_eV": 1.28, "onset_above_band_gap_eV": 0.29, "onset_of_direct_absorption_at_10_per_μm_eV": 1.34, "direct_absorption_at_589_nm_per_μm": 15, "efficiency_of_an_ideal_solar_cell_0.5_μm_thick_by_direct_absorption_percent": 23.4}, "ground_state": {"method": "r²SCAN+rVV10", "program": "dft", "energy_above_hull_meV_per_atom": 113, "magnetic_order": "none"}, "notes_on_the_results": {"notes": ["Every transition is moved up by 0.35 eV, which makes the least direct gap 1.27 eV, as in HSE06. The band gap in HSE06 is 0.99 eV, and without phonons nothing is absorbed between the two.", "The transition across r²SCAN+rVV10's least direct gap, at the zone-boundary point k = (0, 1, 0), is weak: its Kane energy 2|p|²/m is 0.87 eV, as a mean over polarisations. The first transition at that point whose mean Kane energy is 1 eV or more lies 2.64 eV higher. But absorption is strong just above that gap, so the transition across the least direct gap doesn't describe the edge.", "Some polarisation reaches 1 per μm at 1.27 eV, and at 1.40 eV all of them do, a spread of 0.12 eV. The first polarisation lies at 15° from c and the last along b, 90° apart.", "Up to 8 eV, the mean ε₂, smoothed by 0.1 eV, has peaks of 10 at 1.5 eV and 18 at 4.5 eV.", "Light of 589 nm lies above the direct gap, so the index there is the real part of a complex one, which we haven't tested and which can change fast with the wavelength. The mean index rises by 0.2309 from 656 to 486 nm, for an Abbe number of 8.1, which doesn't count, since the crystal absorbs at or near those wavelengths.", "The mean indices, the absorption, its onsets and the efficiency are from n and k averaged over the three principal polarisations, whose permittivities are the eigenvalues of the complex tensor. The electronic permittivity is the mean of those eigenvalues in the static limit, and so needn't be the mean index squared. At 589 nm the three polarisations have indices of 1.74, 3.32 and 3.56, and coefficients 4πk/λ of 33, 4.2 and 6.9 per μm. The onsets that are given for single polarisations are for linear ones, which needn't be these. Where the polarisations differ much, a real film or powder can be far from their mean, depending on its grains' size and orientation.", "Sunlight (AM1.5G) offers 48.5 mA/cm² above the band gap of 0.99 eV, of which a film 500 nm thick on a mirror, with no reflection at its front, absorbs 36.5 by direct transitions. With only the radiative loss of a perfect absorber with that gap, a film's efficiency would be 23.4%.", "Spin–orbit coupling, which is left out, narrows the least direct gap by 0.08 eV, and may move the onsets by as much.", "The onsets share the error of HSE06's gap. In our tests on 27 semiconductors to which it gave under 1 eV, HSE06 missed the measured gap by 0.2 eV on average.", "The remaining notes are on the crystal's structure and ground state.", "Another structure of this formula, one from Alexandria in space group Cmc2_1, lies 55 meV per atom below the crystal."]}, "run_times": {"this_property": ["HSE06 single point with band energies (4 atoms, 120 k-points, bands at 7 k-points): 13 s on 16 vCPUs (AMD EPYC).", "r²SCAN+rVV10 single point with independent-particle optics (4 atoms, 280 k-points, 140-point k-mesh for the optics, 43 bands, k·p interpolation between the k-points): 38 s on 4 vCPUs (AMD EPYC).", "r²SCAN+rVV10 single point with independent-particle optics (4 atoms, 280 k-points, 1 k-point for the optics, 8 empty bands): 27 s on 4 vCPUs (AMD EPYC).", "Together these used 7.8 vCPU-minutes."]}}